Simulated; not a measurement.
{"formula": "SnWO4", "space_group": "Pnna", "property": "vacancy", "of": {"defect": "W vacancy", "charge": 0}, "method": {"name": "r²SCAN supercell, relaxed in a fixed cell", "program": "dft", "known_error": "In 25 pure metals the vacancy's energy was 0.3 eV from the measured one on average and up to 1.1 eV off, and five vacancies other than O's in compounds with a gap were 0.2 to 1.1 eV too low; no alloy or metallic compound was checked, and of magnetic compounds only two oxides, whose O vacancies were 0.3 and 0.9 eV too high."}, "notes": ["Only the neutral defect was calculated, though in a crystal with a gap a charged one may cost less.", "The values leave out spin–orbit coupling.", "The remaining notes are on the crystal's structure and ground state.", "The gap in r²SCAN is typically 20 to 30% too narrow, by our tests."], "values": {"formation_energy_with_its_atom_put_in_its_element_eV": null, "element_as": null, "change_of_net_moment_muB": null}, "structure": {"cell": {"a": 5.629, "b": 11.713, "c": 5.018}, "sites": [["Sn", "4c", 0.25, 0, 0.2132], ["W", "4d", 0.6616, 0.25, 0.25], ["O", "8e", 0.0965, 0.1049, 0.8988], ["O", "8e", 0.1311, 0.7036, 0.999]], "relaxed_in": "r²SCAN", "starting_structure": "a measured one from the Crystallography Open Database"}, "ground_state": {"method": "r²SCAN", "program": "dft", "energy_above_hull_meV_per_atom": 2, "magnetic_order": "none"}, "notes_on_the_results": {"notes": ["Its energy isn't settled. Of the 55 atoms over 5.0 Å away, it moves 3 by more than the 0.5 Å that is allowed. The largest such move is O's 0.68 Å, so the supercell may be too small for it, or the crystal unstable. In a supercell of 96 atoms that repeats every 11.3 Å, the calculation gave 9.48 eV for the vacancy, against bcc W (space group Im-3m). A lone vacancy's energy in this crystal may be very different, so nothing here counts as a value. A learned potential (PET-OMat) gave DFT its first guess. Six further starting structures for DFT had a new bond or two between the vacancy's anions. Those gave no clearly lower form."]}, "run_times": {"this_property": ["The learned potential PET-OMat, relaxations of a supercell with a vacancy (95 atoms, 1 defect position): 3.7 min on 16 vCPUs (AMD EPYC).", "r²SCAN relaxation in a fixed cell, 15 runs (6 k-points): from 84 s (96 atoms, 8 steps) to 3.9 min (95 atoms, spin-polarised, 15 steps) on 16 vCPUs (AMD EPYC), summing to 36 min.", "r²SCAN single point, 29 runs: from 31 s (95 atoms, 6 k-points) to 2.1 min (95 atoms, 3×3×3 k-mesh) on 16 vCPUs (AMD EPYC), summing to 31 min.", "r²SCAN single point, 2 runs (24 atoms): 13 s (24 k-points) and 24 s (108 k-points) on 4 vCPUs (AMD EPYC).", "Together these used 19 vCPU-hours.", "Its runs, timed or not, include those on the perfect crystal, but not any shared ones behind its element's energy."]}}